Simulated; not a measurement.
{"fragment": "Cl", "formula": "Cl", "covered_by": "CO*, 12 in the cell, or 9.6 a nm²", "face": "tetragonal WSi₂(112)", "about": "Part of a network of reactions for the thermal atomic layer deposition of WSi2 on itself. The slab was cut from the crystal at rev-vdW-DF2's lattice (a = 3.226, c = 7.858 Å), and is 8.4 Å thick, with its lowest 57% of atoms held and Si outermost. In rev-vdW-DF2 it had the lowest surface energy of 19 endings of 9 low-index faces that aren't polar, each in its smallest cell, at chemical potentials midway between those of the film's equilibria with its two neighbouring solids. In rev-vdW-DF2's tests of this slab with Cl, CO and an adatom, a finer k-mesh than the energies' moved an energy of adsorption by up to 0.005 eV (0.3%), a wider cell (where the site was the same) by 0.04 eV (2.4%), and more held layers by 0.09 eV (5.5%), where the percentages are of those energies' mean size. Its outer atoms shift off their symmetric places, in patterns that lie within 0.02 eV a cell of one another. The film is taken to be this form of the crystal, though it may grow in another, or be amorphous.", "method": "Plane-wave PAW DFT in our DFT code. rev-vdW-DF2 made the structures and vibrations, from starts that learned potentials proposed, and r²SCAN+rVV10, optB88-vdW and RPBE are single points on those structures. optB88-vdW is close kin to rev-vdW-DF2, so their agreement shows little. RPBE has no dispersion, so it binds large fragments too weakly, to the slab and to each other. A star marks what is adsorbed. Energies are electronic, with no zero-point energy unless they say so. PET-MAD ran with D3 dispersion. The slab is W24Si60, with its lowest 48 atoms held, in a cell of 1.24 nm² by 25 Å, with a dipole correction. Its k-mesh is 2×2 shifted for structures and 3×3 for energies, which are extrapolated from a Gaussian smearing of 0.2 eV. Each energy had a search for lower electronic states. rev-vdW-DF2's also tested for a magnet, and the other methods have spin only where it found one. In a bond or a structure the slab's atoms are marked (s) and the layer's (l), and z is from the slab's highest atom under the layer alone. Atoms count as bonded within 1.22 times the sum of their covalent radii plus 0.1 Å, and hollows of different stacking aren't told apart. Wavenumbers are with the slab held still, so by the reduced mass the stretch of a bond to one of its atoms is too low, by up to about half where that atom is much the lighter. The layer is held still too, so the stretch of a heavy atom's bond to one of its light atoms can be several times too low. The layer's copies are spectators, and whatever the equation names is added to them. Every structure has that same count, which stay whole on the slab but are arranged anew, and its energy is taken against the layer alone, as its own search arranged it, which needn't be the lowest way. What is added can squeeze the spectators into the rest of a small cell, which can cost more than on a wide face at this coverage. Only a metal atom that is added, bare or in a complex, may bond to spectators, and not if one of its ligands is their like. Any other bond to one counts as another species, and so as another step. Whether such a layer would form, or last at a process's temperature, isn't tested here.", "the_layer_alone_in_rev-vdW-DF2": {"copies_by_their_bonds": {"C to 2 Si": 5, "C to 1 W": 3, "C to 1 Si and 1 W": 3, "C to 1 Si": 1}, "it_rebuilds_the_face": "It moves atoms of the slab by up to about 1.7 Å."}, "known_errors": ["Against 9 binding energies of H, O and small molecules on Ru, Rh and Ir, derived from measurements, the mean absolute error was 0.33 eV (29% of the mean size) in rev-vdW-DF2, 0.49 (43%) in r²SCAN+rVV10, 0.33 (29%) in optB88-vdW and 0.29 (25%) in RPBE. In rev-vdW-DF2, all of them were too strong. RPBE's error is mostly that of NH₃ and two alkanes, which it binds too weakly or not at all. In rev-vdW-DF2, 7 differences between them of over 0.2 eV (0.61 on average) were 25% off, and 100% had the right sign. So rev-vdW-DF2 missed our pass mark (0.2 eV and 25%, with differences under 50% off and 85% right in sign). Trends between faces are barely tested. No measured case had a halogen, a precursor or a large ligand, or was on Mo or a compound.", "That check is of clean faces. Among spectators only two values were checked, water's binding among O on Ru and CO's barrier to burning among O on Rh (with 0.44 of a layer, against the measured 0.5), and the mean absolute error was 0.18 eV (20% of the mean size) in rev-vdW-DF2, 0.33 (37%) in r²SCAN+rVV10, 0.18 (21%) in optB88-vdW and 0.27 (30%) in RPBE. These are too few for a pass.", "A lower arrangement may exist. A fragment that is no step's reactant has seldom had such a start.", "Of 161 random states and tops on covered faces, a search twice as long from another seed found one lower by over 0.1 eV for 29 (18%), by 1.12 eV at most, and only a higher one for 25. It found one for 1 of the 2 that had none.", "In 14 random cases with no spin in the narrower cells, VASP's r²SCAN+rVV10 gave the saddles' heights over their two ends within 0.008 eV of this program's on average (1.0% of their mean size), and 0.04 eV at worst."], "search": "The learned potential PET-MAD relaxed 124 starts, and then 64 changes to the lowest. Some were set aside, as two spectators came within bonding distance (26 starts); one of the slab's atoms left its site (24 starts); a spectator rose out of contact with the slab (3 starts); it bonded to a spectator (1 start). Another learned potential relaxed the lowest again. DFT relaxed 5 of the proposed structures.", "reaction": "Cl(g) → Cl*", "its_energy_eV": {"covered": {"r²SCAN+rVV10": -4.01, "optB88-vdW": -4.02, "RPBE": -3.2, "signs": "agree"}, "clean": {"rev-vdW-DF2": -3.82, "r²SCAN+rVV10": -3.93, "optB88-vdW": -3.8, "RPBE": -3.49}}, "rise_from_the_clean_face_eV": {"r²SCAN+rVV10": -0.08, "optB88-vdW": -0.22, "RPBE": 0.29, "signs": "differ, but only by RPBE's"}, "in_rev-vdW-DF2": {"bonded": "Cl to 1 Si", "bonded_on_the_clean_face": "Cl to 1 Si", "bonds_to_the_slab_Å": {"Cl1–Si(s)": [2.1]}, "bader_charge_e": -0.71, "work_function_eV": {"the_layer_alone": 5.99, "with_it": 5.94}, "to_the_nearest_spectators_Å": ["Cl1–O(l) 3.23", "Cl1–C(l) 3.24", "Cl1–O(l) 3.49"], "structure_Å": "Cl1 0.00 0.00 2.16; Si(s) -1.09 -0.08 0.37; O(l) -0.32 3.19 1.78; C(l) -2.94 0.42 0.85; O(l) 3.42 0.68 2.19"}, "doubts": ["Some of these results are doubtful; see the notes after them."], "notes_on_the_results": {"doubts": ["Cl*, with the layer, moves an atom of the slab by about 1.77 Å, so it doesn't simply lie on the face as that was cut.", "The layer itself may not last. In rev-vdW-DF2 a structure of it in which one of the slab's atoms left its site lay 1.03 eV lower, and was set aside."]}, "run_times": ["a search for a fragment's layers with the learned potential PET-MAD (140 atoms): 8,206 s on 16 vCPUs (AMD EPYC).", "anneals by molecular dynamics, and relaxations with a learned potential, and not DFT (108 atoms): 87 s on one shared H100.", "relaxations with a learned potential, and not DFT, 2 runs (108 to 109 atoms): 1 to 2 s each on one shared H100.", "rev-vdW-DF2 relaxation of a slab in our DFT code, 10 runs (108 to 109 atoms): 144 to 488 s each on 16 vCPUs (AMD EPYC, Intel Xeon).", "rev-vdW-DF2 single point on a slab in our DFT code, with a search for lower electronic states, 5 runs (108 to 109 atoms): 22 to 540 s each on 16 vCPUs (AMD EPYC, Intel Xeon).", "a search for a fragment's poses with the learned potential PET-MAD (85 atoms): 104 s on 16 vCPUs (AMD EPYC).", "a search for a fragment's poses among spectators with the learned potential PET-MAD (109 atoms): 1,277 s on 16 vCPUs (Intel Xeon).", "r²SCAN+rVV10 single point on a slab in our DFT code, with a search for lower electronic states, 3 runs (108 to 109 atoms): 127 to 904 s each on 16 vCPUs (AMD EPYC, Intel Xeon).", "optB88-vdW single point on a slab in our DFT code, with a search for lower electronic states, 3 runs (108 to 109 atoms): 29 to 64 s each on 16 vCPUs (AMD EPYC).", "RPBE single point on a slab in our DFT code, with a search for lower electronic states, 3 runs (108 to 109 atoms): 50 to 80 s each on 16 vCPUs (AMD EPYC, Intel Xeon).", "rev-vdW-DF2 force constants of an adsorbate by finite differences in our DFT code (109 atoms): 165 s on 16 vCPUs (Intel Xeon)."]}